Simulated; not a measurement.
{"formula": "PtO2", "space_group": "P6_3mc", "property": "point defect", "of": {"defect": "V on Pt's site"}, "method": {"name": "r²SCAN+rVV10 supercell at one k-point, searched from several starting structures in PBEsol, relaxed in VASP, given its energies by single points in our DFT code, corrected for its size, and set against HSE06's band edges", "program": "VASP 6.6.1 for the supercells' structures, with our DFT code for their energies, our DFT code for the band edges and the permittivity, and pydefect 0.10.1 for the correction", "known_error": "Twenty-nine levels of Ti to Cu, nearly all in tetrahedral semiconductors, were 0.2 eV from measured ones on average, but both in gaps of over 3.5 eV were 0.8 too high; formation energies were 0.5 eV off for Schottky and Frenkel pairs, nearly all in halides, and a like calculation of neutral oxygen vacancies was 0.8 eV off. All those tests but the oxygen vacancies' had VASP's energies for the supercells, and not our DFT code's. The cells weren't relaxed again in our DFT code, which would usually change the energies only slightly. A capture's relaxation and emission peak are more sensitive to that."}, "notes": ["Charges from +1 to −1 were calculated, in a supercell of 72 atoms whose images lie 10.3 Å apart. There, at one mean-value k-point, away from Γ, VASP relaxed 15 defect structures with PBEsol, and then, with r²SCAN+rVV10, the best at each charge that the defect held. A relaxation stops, often at its first step in the second functional, once it is predicted to gain under 4 meV more in the first or 8 meV in the second, and that gain is counted. One that runs out of steps may have up to 50 meV left. The size correction (after Kumagai and Oba) uses a static permittivity of 3.7 to 12.9 by axis.", "Where V has a partly filled d or f shell, its levels are less sure, since r²SCAN misplaces such a shell.", "Only the nearest neighbours are listed, so longer bonds may be left out. In such a compound of Pt, HSE06's gap may be too wide as well as too narrow, and the levels' depths err with it. The edges' error also passes into the formation energies of charged states, and of those with a shallow or localised carrier.", "The remaining notes are on the crystal's structure and ground state.", "In our tests on compounds of Rh, Ir, Pd, Pt or Au with oxygen or a halogen, the gap in r²SCAN+rVV10 was typically 30 to 50% narrower than HSE06's, which may itself be too wide."], "caution": "Some of these results are doubtful; see the notes after them.", "values": {"host_band_gap_eV": 3.04, "stable_charges": [1, 0, -1], "transition_levels": [{"charges": "+1/0", "above_valence_band_eV": 0.99, "below_conduction_band_eV": 2.06}, {"charges": "0/-1", "above_valence_band_eV": 2.03, "below_conduction_band_eV": 1.02}], "formation_energy_with_fermi_level_at_valence_band_top_eV": {"+1": 0.62, "0": 1.61, "-1": 3.64}, "formation_energy_with_fermi_level_in_mid_gap_eV": 1.61, "growth_for_these_energies": {"chemical_potentials_from_elements_at_0_K_eV": {"V": -7.2, "Pt": -0.57}, "in_equilibrium_with": ["solid Pt₃O₄ from the Materials Project", "solid PtVO₄ from OQMD"]}, "unpaired_electrons": {"+1": 0, "0": 1, "-1": 2}, "capture_of_a_carrier": {"charge_before": -1, "captures": "hole", "zero_phonon_line_eV": 2.03, "relaxation_energy_eV": 0.21, "mean_phonon_energy_meV": 68, "huang_rhys_factor": null, "classical_barrier_to_nonradiative_capture_eV": null, "emission_peak_if_radiative_eV": 1.82, "emission_width_at_300_K_eV": 0.3}}, "structure": {"cell": {"a": 3.118, "c": 8.246}, "sites": [["Pt", "2b", "1/3", "2/3", 0], ["O", "2a", 0, 0, 0.1133], ["O", "2b", "1/3", "2/3", 0.387]], "relaxed_in": "r²SCAN+rVV10", "starting_structure": "a calculated one from the Materials Project"}, "ground_state": {"method": "r²SCAN+rVV10", "program": "our DFT code", "energy_above_hull_meV_per_atom": 73, "magnetic_order": "none"}, "notes_on_the_results": {"notes": ["Aligned by the mean electrostatic potential, HSE06's valence-band top lies 0.93 eV below r²SCAN+rVV10's, and its conduction-band bottom 0.52 eV above r²SCAN+rVV10's, whose gap is 1.60 eV with the supercell's settings. These values leave out spin–orbit coupling, which widens the ground state's gap by 0.02 eV. Unless it is said below, a deep level stays put while those edges move, so its depth changes by that edge's shift.", "The formation energies and levels are from single points in our DFT code with r²SCAN+rVV10, at the same k-point, on the structures that VASP relaxed: the perfect cell's and the defect's at charges of +1, 0 and −1. The elements' energies are our DFT code's too, as the chemical potentials are. The structures, the spins, the orbitals that decide which states count and the relaxation that follows a capture are VASP's. So are r²SCAN's own gap and band edges above.", "At a charge of +1, it has 6 O at 1.86 to 2.07 Å, where Pt had 6 O at 2.03 Å, and lies 0.4 Å off the site. At a charge of 0, with one unpaired electron and 84% of the atoms' spin on one V, it has 6 O at 1.93 to 2.05 Å, where Pt had 6 O at 2.03 Å. At a charge of −1, with two unpaired electrons and 81% of the atoms' spin on one V, it has 6 O at 2.00 to 2.03 Å, where Pt had 6 O at 2.03 Å.", "By these energies the crystal can't form from O₂ at 1000 K and 1 bar (−1.10 eV for O), so the growth that needs the least of that gas is taken, whether or not it is the best.", "At a charge of −1 the defect can capture a hole from the valence-band top, which frees 2.03 eV. The atoms then move, by 1.2 amu^½ Å in mass-weighted distance, and give 0.21 eV to phonons, so the emission peaks at 1.82 eV. Of that relaxation, 0.07 eV is the correction for the cell's size, mostly for the ions' polarisation beyond it. The motion and its forces are only those within the cell. By the forces that set off that motion, the phonons' mean energy is 68 meV. That makes the band 0.28 eV wide at half its height in the cold, and 0.30 eV at 300 K. The classical barrier to capture and the Huang–Rhys factor are too sensitive to the small forces that were left on the initial structure to be given. Any error in HSE06's gap passes into these energies. Stiff modes rule the phonons' mean energy, so a Huang–Rhys factor made from it would be a lower bound. This isn't the light of a transition within V's own d or f shells, which wasn't calculated. In our tests in GaN, this method's emission peaks were 0.15 to 0.9 eV too low.", "The remaining notes are on the crystal's structure and ground state.", "The crystal lies 73 meV per atom above another structure of this formula, a measured one (COD 1530633) in space group Pnnm."]}, "run_times": {"this_property": ["Our DFT code, r²SCAN single point, 2 runs (6 atoms): 5 s (192 k-points) and 7 s (720 k-points) on 4 vCPUs (AMD EPYC).", "Our DFT code, r²SCAN single point with band energies, 3 runs (6 atoms, 192 k-points): from 6 s (bands at 30 k-points) to 8 s (bands at 89 k-points) on 4 vCPUs (AMD EPYC), summing to 20 s.", "Our DFT code, HSE06 single point with band energies (6 atoms, 192 k-points, bands at 5 k-points): 35 s on 16 vCPUs (Intel Xeon).", "Our DFT code, r²SCAN single point with band energies (6 atoms, 324 k-points, bands at 4 k-points): 9 s on 4 vCPUs (Intel Xeon).", "Our DFT code, r²SCAN DFPT Γ-point phonons, permittivity and Born charges with their ground state (6 atoms, 324 k-points, further k-points of its own for the field's response): 71 s on 4 vCPUs (Intel Xeon).", "pydefect, finite-size charge corrections, 14 runs: 1 to 3 s each on 4 vCPUs (AMD EPYC), summing to 32 s.", "Our DFT code, r²SCAN+rVV10 single point, 4 runs (72 atoms, 1 k-point): from 46 s to 1.9 min (spin-polarised) on 4 vCPUs (Intel Xeon), summing to 5.2 min.", "Our DFT code, r²SCAN+rVV10 single point with band energies (6 atoms, 324 k-points, bands at 4 k-points): 9 s on 4 vCPUs (Intel Xeon).", "Its runs, timed or not, include those on the perfect crystal, and any on an element, but not those behind its hull of competing phases."]}}